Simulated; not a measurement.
{"formula": "Mn7FeO10Cl3", "space_group": "Fm-3m", "property": "band gap", "method": {"name": "HSE06, without phonons or spin–orbit coupling", "program": "dft", "known_error": "In our tests on 44 magnetic insulators of 3d metals, HSE06 missed the measured gap, mostly an edge of absorption, by 0.7 eV on average, and was usually too wide."}, "notes": ["Excitations within a partly filled d shell can absorb light far below this gap.", "The remaining notes are on the crystal's structure and ground state.", "r²SCAN+U can choose the wrong magnetic order, or give one to a crystal that really has none."], "caution": "The crystal's structure or ground state is in some doubt; see the notes after the results.", "values": {"band_gap_eV": 2.93, "gap_type": "direct", "valence_top_at": "L", "conduction_bottom_at": "L", "least_direct_gap_eV": 2.93, "sizes_of_the_largest_moments_within_atomic_spheres_μB": {"Mn": 4.52, "Fe": 4.08}}, "structure": {"cell": {"a": 13.144}, "sites": [["Mn", "4a", 0, 0, 0], ["Mn", "4b", 0.5, 0.5, 0.5], ["Mn", "48h", 0, 0.1761, 0.1761], ["Fe", "8c", 0.25, 0.25, 0.25], ["O", "32f", 0.1006, 0.1006, 0.1006], ["O", "48g", 0.0955, 0.25, 0.25], ["Cl", "24e", 0.3037, 0, 0]], "relaxed_in": "r²SCAN+U (U = 1.7 eV on Mn and 2.5 eV on Fe)", "starting_structure": "a calculated one from the Materials Project"}, "ground_state": {"method": "r²SCAN+U", "program": "dft", "energy_above_hull_meV_per_atom": 0, "band_gap_eV": 1.6, "magnetic_order": "ferrimagnetic", "kind_of_order_is_decided_in_this_method": false}, "notes_on_the_results": {"notes": ["Both edges belong to the majority spin.", "The remaining notes are on the crystal's structure and ground state.", "The magnetic order is undecided, since the lowest states are too close to rank with confidence.", "The gap depends on the order: in r²SCAN+U and on the same k-points, another state, with opposed spins and no net moment, has a gap that is 0.23 eV wider."]}, "run_times": {"this_property": ["HSE06 single point with band energies (42 atoms, 16 k-points, bands at 2 k-points, spin-polarised): 71 s on 32 vCPUs (AMD EPYC)."]}}